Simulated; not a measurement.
{"material": "amorphous SiO₂/largely crystalline HfO₂ with an oxide layer of 50% Hg and 50% Lu", "family": "dipole layers between amorphous silica and largely crystalline hafnia", "design": {"dopant": "Lu", "codopant": "Hg", "share": 50}, "added_cations_1e14_per_cm2": {"Hg": 3.63, "Lu": 3.63}, "method": "Learned potentials made this structure. NEP89 quenched the two films, and PET-MAD relaxed them, and then, with every mass set to 25 u, melted the middle of the stack at 5000 K, held it at 3200 K for 4.5 ps, cooled it to 1400 K in 9 ps and then to 100 K, and relaxed it. r²SCAN at 500 eV (PAW, Γ point, dipole correction) then relaxed it for up to 12 steps, towards 0.12 eV/Å. Atoms tagged 0 stayed where the potentials put them, and those tagged 2 moved as one body. The undoped stacks' and crystalline oxides' values were calculated beforehand in the DFT code, with the same PAW files. A threshold shift is the vacuum step of a blank, which is the same stack with a layer of HfO₂, less this stack's.", "check_against_measurements": "This method missed its check: for six elements, differences between mean shifts were 0.32 V off, where 0.25 was allowed and predicting no change gives 0.44. That supports a large change's direction, and not its size. The other quantities are unchecked. No measured shift was compared for Hg. No measured shift was compared for Lu.", "limits": "There is no silicon channel, gate metal or fixed charge, and the layer was put at the interface by hand. The potentials have no explicit long-range electrostatics. PET-MAD's energies favour large dipoles more than r²SCAN's do, so it probably exaggerates differences between layers. The slab's free faces can set its gap. The melt's height is fixed by an assumed volume for each oxide, which the added thickness mostly repeats.", "note": "This is one small glass. Its step scatters from glass to glass by 0.6 to 1.2 V, depending on the layer, so only the mean of many is a prediction. A state's shares are as the DFT code divides it among the atoms, and another division would give other shares.", "zero_of_the_shifts": "The blank only adds HfO₂ to HfO₂, which should shift nothing, yet its vacuum step lies 0.26 ± 0.05 V from that of the stack with no layer, for an unknown cause. So the zero of these shifts is unsure by about that much, and those from the blank were mostly more negative than the measured ones.", "r2SCAN": {"vacuum_step_hafnia_less_silica_eV": -0.088, "slab_gap_eV": 1.831, "highest_filled_state_shares": {"O": 0.95, "Si": 0.0, "Hf": 0.04, "Lu": 0.0, "Hg": 0.0}, "lowest_empty_state_shares": {"O": 0.46, "Si": 0.03, "Hf": 0.01, "Lu": 0.01, "Hg": 0.49}, "threshold_shift_V": -1.3, "largest_force_left_eV_per_angstrom": 1.366, "dopants": {"Hg": {"effective_coordination_number": 2.15, "oxygen_bond_angstrom": 2.031, "share_of_its_oxygens_on_Si": 0.5, "share_of_its_oxygens_on_Hf": 0.38}, "Lu": {"effective_coordination_number": 5.26, "oxygen_bond_angstrom": 2.192, "share_of_its_oxygens_on_Si": 0.19, "share_of_its_oxygens_on_Hf": 0.81}}, "Si_O_Si_bridges": 45, "oxygens_on_one_Si": 6, "O_O_bonds": 0}, "structure_from_the_learned_potentials": {"cell_angstrom": [10.5, 10.5, 29.0], "elements": "O O O Si O O Si Si O O O O O O Si O O Si Si O O O Si O O Si Si Si Si O O O Si Si O O O O O O O O O Si O Si O O O O O O Si Si Si O Si O Si O Si O O Si O Si Si O O O O O O O Hf O O O Hf O O O Hf O O O O Hf Hf Hf O Hf Hf Hf O Hf Hf O Hf O Hf Hf O O O Hf Hf O O O O O Hf O O O Hf O O O Hf Hf O Hf O Hf Hf O O O O O O O O O Hf O O O O O O O O O Lu Lu O Lu O O O O O Hg Hg O Hg Lu O Hg", "tags": "001010111011001110000110000011110101011110001100110011000111111100001100212122211211121222112121112111212212211112122212222121111112221122221212111111111111111111", "positions_angstrom": [[1.993, 1.491, 8.828], [4.124, 2.274, 7.431], [10.084, 7.876, 12.795], [9.264, 4.665, 5.907], [8.664, 9.131, 10.186], [5.684, 2.677, 5.4], [4.978, 9.581, 9.383], [3.071, 3.313, 11.257], [7.974, 1.076, 10.04], [8.797, 4.752, 7.462], [7.752, 6.652, 10.057], [0.673, 5.636, 9.477], [2.145, 7.383, 7.891], [10.11, 0.345, 8.584], [6.601, 5.55, 10.42], [10.351, 1.419, 11.11], [3.545, 3.466, 9.703], [0.971, 0.713, 7.821], [4.201, 2.12, 5.825], [4.209, 0.537, 5.463], [8.827, 8.846, 5.917], [3.305, 1.766, 11.678], [8.665, 10.413, 9.163], [0.707, 1.694, 6.538], [6.186, 9.282, 5.896], [2.077, 8.446, 6.659], [9.853, 7.606, 6.226], [4.667, 9.713, 6.284], [4.648, 0.851, 11.818], [5.133, 6.2, 10.591], [7.019, 4.987, 11.883], [6.613, 4.511, 9.191], [0.854, 7.152, 8.856], [8.396, 4.335, 12.473], [7.365, 2.613, 7.53], [3.879, 4.214, 12.316], [4.688, 10.034, 7.873], [4.027, 8.559, 10.268], [1.446, 6.344, 11.798], [0.752, 8.142, 10.161], [4.227, 10.075, 12.716], [10.065, 7.369, 7.853], [2.804, 2.816, 5.252], [7.881, 3.848, 8.448], [5.082, 0.401, 10.303], [8.974, 2.153, 10.735], [1.689, 9.894, 7.263], [1.978, 3.761, 7.529], [9.733, 4.994, 11.808], [6.403, 8.214, 11.676], [3.549, 8.567, 5.983], [7.71, 10.076, 7.92], [3.296, 8.892, 13.283], [0.659, 5.132, 11.025], [2.926, 2.761, 8.398], [8.186, 3.61, 5.234], [1.425, 3.113, 6.144], [6.284, 8.633, 9.219], [7.37, 8.194, 10.328], [8.907, 7.165, 17.848], [4.874, 7.628, 11.318], [8.382, 2.767, 12.126], [5.886, 1.528, 12.594], [0.837, 7.89, 11.799], [9.304, 6.249, 5.49], [7.235, 2.443, 5.908], [7.643, 9.903, 6.309], [7.726, 0.898, 5.618], [8.94, 3.366, 9.615], [1.488, 3.766, 11.257], [0.268, 4.088, 5.573], [0.856, 7.983, 5.675], [8.312, 4.925, 23.714], [1.785, 4.597, 19.42], [1.768, 3.172, 23.338], [8.651, 1.856, 15.457], [8.31, 1.426, 23.709], [0.297, 10.173, 21.952], [9.683, 8.422, 22.239], [4.352, 1.389, 20.184], [1.133, 6.608, 17.956], [0.295, 3.174, 21.95], [8.627, 3.738, 15.981], [9.448, 3.453, 17.873], [9.541, 4.988, 20.061], [3.02, 10.18, 21.754], [1.933, 3.524, 16.711], [1.769, 10.173, 23.34], [1.769, 6.672, 23.333], [7.02, 6.673, 23.341], [4.151, 10.273, 17.925], [3.062, 3.007, 19.658], [4.435, 8.425, 22.236], [3.092, 10.235, 19.588], [3.063, 8.425, 23.706], [8.369, 10.392, 19.544], [8.174, 6.508, 19.643], [1.976, 1.427, 19.251], [7.016, 3.172, 23.338], [9.592, 10.182, 18.029], [8.395, 3.187, 19.597], [0.652, 4.644, 17.734], [0.62, 1.424, 23.766], [7.076, 4.705, 19.584], [3.063, 4.922, 23.704], [9.683, 1.423, 22.238], [7.09, 8.131, 16.952], [5.872, 8.427, 23.766], [5.545, 3.172, 21.948], [3.205, 8.902, 14.848], [8.23, 4.621, 14.053], [6.754, 10.074, 16.072], [5.806, 0.697, 17.559], [3.021, 6.675, 21.75], [4.011, 8.361, 20.183], [5.547, 6.675, 21.952], [4.43, 1.422, 22.238], [0.622, 4.926, 23.764], [6.912, 4.606, 16.497], [8.271, 10.173, 21.755], [7.018, 10.173, 23.338], [9.681, 4.924, 22.239], [8.313, 8.423, 23.712], [3.831, 3.299, 16.218], [0.622, 8.42, 23.765], [2.73, 6.755, 19.61], [0.023, 8.381, 18.145], [5.52, 7.349, 16.045], [6.859, 9.622, 18.489], [9.435, 1.505, 20.189], [7.196, 1.674, 18.815], [8.269, 6.673, 21.756], [0.297, 6.672, 21.944], [5.871, 4.923, 23.763], [9.276, 8.43, 20.054], [1.666, 8.706, 19.287], [4.434, 4.923, 22.234], [5.869, 1.422, 23.765], [3.016, 3.169, 21.751], [3.062, 1.425, 23.714], [4.208, 5.029, 20.15], [8.267, 3.177, 21.754], [0.157, 8.673, 16.098], [5.549, 10.174, 21.945], [1.725, 6.398, 14.893], [4.39, 3.307, 18.078], [5.444, 5.256, 18.357], [6.417, 5.838, 14.849], [6.534, 7.06, 18.64], [3.347, 7.187, 16.053], [7.979, 7.268, 15.303], [10.107, 5.077, 15.964], [4.408, 5.049, 15.523], [4.107, 7.501, 12.745], [1.917, 8.933, 12.42], [6.414, 0.537, 14.278], [2.679, 5.2, 13.605], [3.77, 6.56, 18.008], [9.762, 0.084, 15.648], [10.1, 7.019, 14.828], [5.033, 1.766, 15.966], [10.273, 0.523, 13.045]]}, "structure_after_r2SCAN": {"cell_angstrom": [10.5, 10.5, 29.0], "elements": "O O O Si O O Si Si O O O O O O Si O O Si Si O O O Si O O Si Si Si Si O O O Si Si O O O O O O O O O Si O Si O O O O O O Si Si Si O Si O Si O Si O O Si O Si Si O O O O O O O Hf O O O Hf O O O Hf O O O O Hf Hf Hf O Hf Hf Hf O Hf Hf O Hf O Hf Hf O O O Hf Hf O O O O O Hf O O O Hf O O O Hf Hf O Hf O Hf Hf O O O O O O O O O Hf O O O O O O O O O Lu Lu O Lu O O O O O Hg Hg O Hg Lu O Hg", "tags": "001010111011001110000110000011110101011110001100110011000111111100001100212122211211121222112121112111212212211112122212222121111112221122221212111111111111111111", "positions_angstrom": [[1.993, 1.491, 8.828], [4.124, 2.274, 7.431], [10.273, 8.352, 12.797], [9.264, 4.665, 5.907], [8.724, 9.124, 10.151], [5.684, 2.677, 5.4], [5.02, 9.632, 9.38], [3.044, 3.322, 11.263], [7.991, 1.048, 10.099], [8.797, 4.752, 7.462], [7.77, 6.648, 9.978], [0.714, 5.666, 9.505], [2.145, 7.383, 7.891], [10.11, 0.345, 8.584], [6.611, 5.567, 10.401], [10.315, 1.488, 11.212], [3.508, 3.49, 9.704], [0.971, 0.713, 7.821], [4.201, 2.12, 5.825], [4.209, 0.537, 5.463], [8.827, 8.846, 5.917], [3.274, 1.757, 11.626], [8.666, 10.427, 9.15], [0.707, 1.694, 6.538], [6.186, 9.282, 5.896], [2.077, 8.446, 6.659], [9.853, 7.606, 6.226], [4.667, 9.713, 6.284], [4.704, 0.966, 11.734], [5.162, 6.256, 10.585], [7.034, 5.055, 11.867], [6.613, 4.499, 9.196], [0.854, 7.152, 8.856], [8.406, 4.434, 12.481], [7.365, 2.613, 7.53], [3.904, 4.177, 12.304], [4.688, 10.034, 7.873], [4.103, 8.617, 10.293], [1.349, 6.425, 11.874], [0.835, 8.198, 10.129], [4.454, 10.151, 12.626], [10.065, 7.369, 7.853], [2.804, 2.816, 5.252], [7.881, 3.848, 8.448], [5.134, 0.496, 10.222], [8.916, 2.197, 10.782], [1.689, 9.894, 7.263], [1.978, 3.761, 7.529], [9.691, 5.073, 11.718], [6.524, 8.224, 11.66], [3.549, 8.567, 5.983], [7.71, 10.076, 7.92], [3.488, 9.034, 13.256], [0.653, 5.188, 11.057], [2.926, 2.761, 8.398], [8.186, 3.61, 5.234], [1.425, 3.113, 6.144], [6.319, 8.667, 9.215], [7.423, 8.187, 10.281], [9.508, 7.688, 17.724], [4.974, 7.689, 11.326], [8.366, 2.856, 12.151], [5.887, 1.767, 12.456], [1.025, 8.015, 11.754], [9.304, 6.249, 5.49], [7.235, 2.443, 5.908], [7.643, 9.903, 6.309], [7.726, 0.898, 5.618], [8.942, 3.339, 9.606], [1.475, 3.826, 11.302], [0.268, 4.088, 5.573], [0.856, 7.983, 5.675], [8.871, 5.56, 23.639], [2.31, 5.294, 19.211], [2.327, 3.808, 23.263], [9.213, 2.354, 15.234], [8.869, 2.061, 23.635], [0.856, 10.809, 21.878], [10.242, 9.058, 22.165], [4.859, 2.025, 20.087], [1.642, 7.239, 17.28], [0.854, 3.81, 21.876], [9.012, 4.17, 15.962], [9.935, 4.024, 17.788], [10.101, 5.612, 19.927], [3.579, 10.816, 21.68], [2.369, 4.097, 16.582], [2.328, 10.809, 23.266], [2.328, 7.307, 23.259], [7.579, 7.308, 23.267], [4.666, 10.899, 17.875], [3.536, 3.65, 19.604], [4.994, 9.06, 22.162], [3.598, 10.888, 19.528], [3.622, 9.06, 23.632], [8.94, 11.0, 19.456], [8.724, 7.107, 19.559], [2.465, 2.047, 19.201], [7.575, 3.808, 23.264], [10.238, 10.812, 18.015], [8.914, 3.794, 19.538], [1.125, 5.263, 17.59], [1.179, 2.059, 23.692], [7.614, 5.323, 19.581], [3.622, 5.558, 23.63], [10.242, 2.059, 22.164], [7.49, 8.666, 16.812], [6.431, 9.062, 23.692], [6.104, 3.807, 21.874], [3.389, 9.229, 14.802], [8.336, 4.836, 14.018], [7.187, 10.598, 15.924], [6.34, 1.267, 17.489], [3.58, 7.31, 21.676], [4.6, 9.001, 20.093], [6.106, 7.31, 21.877], [4.989, 2.058, 22.164], [1.181, 5.561, 23.689], [7.32, 5.094, 16.509], [8.83, 10.809, 21.681], [7.577, 10.809, 23.264], [10.24, 5.559, 22.164], [8.872, 9.059, 23.637], [4.279, 3.788, 16.156], [1.181, 9.056, 23.69], [3.395, 7.427, 19.59], [0.544, 8.982, 18.061], [5.895, 7.901, 15.947], [7.462, 10.219, 18.326], [9.958, 2.128, 20.112], [7.745, 2.298, 18.672], [8.828, 7.309, 21.681], [0.856, 7.308, 21.87], [6.43, 5.558, 23.689], [9.823, 9.031, 19.93], [2.223, 9.179, 19.171], [4.993, 5.558, 22.16], [6.428, 2.058, 23.69], [3.575, 3.804, 21.677], [3.621, 2.06, 23.64], [4.738, 5.623, 20.092], [8.826, 3.812, 21.68], [0.535, 9.385, 15.971], [6.108, 10.81, 21.871], [2.082, 6.838, 14.602], [4.83, 3.888, 17.996], [5.986, 5.78, 18.307], [6.779, 6.302, 14.84], [7.088, 7.616, 18.508], [3.647, 7.52, 16.02], [8.391, 7.712, 15.23], [10.463, 5.467, 15.764], [4.764, 5.536, 15.41], [4.263, 7.609, 12.778], [2.156, 9.03, 12.301], [6.6, 0.883, 14.139], [2.902, 5.364, 13.568], [4.32, 7.098, 17.954], [10.118, 0.632, 15.533], [10.547, 7.499, 15.069], [5.57, 2.319, 15.886], [10.121, -0.138, 12.438]]}, "run_times": ["melt and quench of 2 cells with the learned potential PET-MAD, 64 runs (162 atoms): 2,402 to 5,779 s each on 4 vCPUs (AMD EPYC, Intel Xeon).", "r²SCAN relaxation, 122 runs (162 atoms): 155 to 1,559 s each on 16 vCPUs (AMD EPYC, Intel Xeon).", "HSE06 single point, 3 runs (162 atoms): 502 to 911 s each on 16 vCPUs (AMD EPYC, Intel Xeon)."]}